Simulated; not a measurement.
{"formula": "Rb2Hg3S4", "space_group": "Ibam", "property": "point defect", "of": {"defect": "interstitial Hg"}, "method": {"name": "HSE06 supercell at one k-point, with the atoms held where r²SCAN+rVV10 left them after a search in PBEsol, and corrected for its size", "program": "VASP 6.6.1, with our DFT code for the band gap and the permittivities, and pydefect 0.10.1 for the correction"}, "notes": ["Charges from +2 to 0 were calculated, in a supercell of 54 atoms whose images lie 11.3 Å apart. There, at one mean-value k-point, away from Γ, VASP relaxed seven defect structures with PBEsol, and then, with r²SCAN+rVV10, the best at each charge that the defect held. A relaxation stops, often at its first step in the second functional, once it is predicted to gain under 4 meV more in the first or 8 meV in the second, and that gain is counted. One that runs out of steps may have up to 50 meV left. The size correction (after Kumagai and Oba) uses a static permittivity of 9 to 28 by axis.", "VASP then ran HSE06 on four of the defect's structures and on the perfect cell, with the atoms held. Those are the states that were stable in r²SCAN or might become so, and the hybrid hasn't tested any other charge. The valence-band top is the perfect cell's highest level, moved by r²SCAN's step from its k-point to the true top, and the gap of 2.7 eV is HSE06's by our DFT code. These values leave out spin–orbit coupling, which hardly changes the ground state's gap.", "Only its likeliest places were calculated, so a lower one may have been missed. Only the nearest neighbours are listed, so longer bonds may be left out.", "The remaining notes are on the crystal's structure and ground state.", "The gap in r²SCAN+rVV10 is typically 20 to 30% too narrow, by our tests."], "caution": "Some of these results are doubtful; see the notes after them.", "structure": {"cell": {"a": 6.2, "b": 11.28, "c": 14.029}, "sites": [["Rb", "8j", 0.2379, 0.3797, 0], ["Hg", "4a", 0, 0, 0.25], ["Hg", "8g", 0, 0.3435, 0.25], ["S", "16k", 0.2256, 0.1316, 0.1354]], "relaxed_in": "r²SCAN+rVV10", "starting_structure": "a calculated one from the Open Quantum Materials Database"}, "values": {"host_band_gap_eV": 2.73, "stable_charges": [2, 0], "further_charges_may_be_stable": true, "transition_levels": [{"charges": "+2/0", "above_valence_band_eV": 1.67, "below_conduction_band_eV": 1.06}]}, "ground_state": {"method": "r²SCAN+rVV10", "program": "our DFT code", "energy_above_hull_meV_per_atom": 0, "magnetic_order": "none"}, "notes_on_the_results": {"notes": ["As the Fermi level rises through the gap, the defect's charge goes from +2 to 0. (+2/0) lies 1.67 eV above the valence-band top and 1.06 eV below the conduction-band bottom. It takes more than one electron at once (negative U), and there the charge +1 lies 0.42 eV higher. No negative state was found to be stable in the gap.", "Counting from the valence-band top, the study from r²SCAN+rVV10's energies, in the same gap, has (+2/0) at 1.56 eV.", "At a charge of +2, it has 2 S at 2.33 Å, and one Hg atom has moved 1.1 Å away from it. At a charge of 0, it has 4 S at 2.90 to 3.10 Å and 2 Rb at 3.00 to 3.20 Å, and one Rb atom has moved 1.5 Å away from it.", "No run was made at a negative charge, since the search stops where PBEsol shows no level of the defect's own for more electrons, so such a state isn't ruled out.", "HSE06 often makes so wide a gap too narrow, by a few tenths of an eV or, in the widest, by over 2 eV, so levels may lie further from one edge or both than is given, and one just inside the true gap may be missed."], "on_the_method": {"known_error": "This sort of defect wasn't checked systematically, but donors' levels deeper than 0.1 eV were 0.3 eV from measured ones on average, and anion vacancies' 0.5 eV."}}, "run_times": {"this_property": ["Our DFT code, r²SCAN single point, 2 runs (18 atoms): 13 s (24 k-points) and 29 s (80 k-points) on 4 vCPUs (Intel Xeon).", "Our DFT code, r²SCAN single point with band energies, 2 runs (18 atoms, 24 k-points): 11 s (bands at 33 k-points) and 16 s (bands at 59 k-points) on 16 vCPUs (Intel Xeon).", "Our DFT code, r²SCAN single point with band energies (18 atoms, 45 k-points, bands at 4 k-points): 19 s on 4 vCPUs (Intel Xeon).", "Our DFT code, HSE06 single point with band energies (18 atoms, 24 k-points, bands at 2 k-points): 3.3 min on 16 vCPUs (Intel Xeon).", "Our DFT code, r²SCAN DFPT Γ-point phonons, permittivity and Born charges with their ground state (18 atoms, 45 k-points, further k-points of its own for the field's response): 2.4 min on 16 vCPUs (Intel Xeon).", "pydefect, finite-size charge corrections, 18 runs: 2 to 5 s each on 4 vCPUs (AMD EPYC), summing to 50 s.", "Its runs, timed or not, include those on the perfect crystal, and the semilocal search for the defect's structures."]}}